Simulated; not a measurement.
{"material": "amorphous Zn₀.₇Zr₀.₃O₁.₃ on Si", "family": "amorphous insulators on silicon, germanium and other cubic channels", "design": {"channel": "Si", "host": "Zn", "guest": "Zr", "share": 0.3, "nitrogen": 0}, "what": "one periodic stack of amorphous Zn₀.₇Zr₀.₃O₁.₃ and Si(001), with two interfaces", "formula": "Zn42Zr18O94Si88", "method": "A stack is periodic, with two abrupt interfaces on Si(001), and has no native oxide, interlayer, hydrogen or fixed charge. The insulator has just enough extra anions to take the electrons of the faces' cut bonds. The insulator was melted and quenched between the faces by the learned potential PET-MAD, with every mass set to 25 u, under restraints that keep the channel whole, its back bonds free of anions, the anions apart and the film unpolarised. Then r²SCAN relaxed it for up to about eight steps at one k-point, with the channel's inner planes held, and lined up the two sides by the potentials at their atoms. The insulator's edges are medians over 6 cells of the glass alone, which PET-MAD quenched and r²SCAN relaxed. They are from PBE0 with 1/ε∞ of exact exchange, in one snapshot of PET-MAD's zero-point and 300 K vibrations. The channel's edges are HSE06's at r²SCAN's lattice, with the valence edge raised as spin–orbit coupling raises r²SCAN's. The code is our DFT code, but for the channel's lattice and spin–orbit shift and the glass's ε∞, which are VASP's.", "check_against_measurements": {"summary": "This method failed its check, against internal photoemission from one group on 12 channels and photoemission from seven groups on silicon. Between channels, a change in the insulator's conduction edge over the channel's valence edge was 0.68 eV off (root mean square), where 0.5 was allowed and predicting no change gives 0.70. A change of insulator was 0.69 eV off for electrons, against 0.64, and 0.87 for holes, against 0.92. Without silica, both were about twice as far off as predicting no change. Against internal photoemission, the conduction edges of insulators other than silica lay 0.5 eV too low on silicon, on average, and 0.5 eV too high on germanium. Barriers for holes were 0.7 eV too high on average, and Al₂O₃'s and HfO₂'s on silicon 0.9 to 2.3 eV too high. Nine of the alloy channels weren't compared, SiGe among them. The channel's gap, which the barrier for electrons subtracts, is unchecked, as are the density, the permittivity and the bonds.", "properties": {}}, "caveats": ["The potential feels no long-range field, and it sets where the ions near the interface end up, and so the interface's dipole. Melting eight pairs again in r²SCAN moved their mean barriers by up to 0.7 eV, and the standard errors leave that out.", "A stack has a gap if r²SCAN gives it over 0.3 eV at its one k-point. The others are averaged in, and the mean is unsound if they are the majority.", "By our own rule, a cell is partly crystallised if its cations' strongest Bragg peak is over half a perfect crystal's. Glassy ones have 0.15 to 0.4 of it, and some lie between.", "The hybrid's gaps of these glasses can miss those of real films by about 2 eV either way. Silica's is 9.9 eV against a measured 8.9 (Afanas'ev and Stesmans, 2000)."], "this_stack": {"electron_barrier_ev": 0.024, "hole_barrier_ev": 3.059, "r2scan_gap_at_one_k_point_ev": 0.887}, "mean_of_all_stacks": {"electron_barrier_ev": 0.128, "hole_barrier_ev": 2.956, "percent_with_a_gap": 80.0}, "partly_crystallised": false, "strongest_bragg_peak_of_the_cations": 0.221, "mean_atom_of_the_channel_faces": {"bonds_to_insulator_anions": 2.0, "bonds_to_insulator_cations": 0.0, "bonds_along_the_face": 0.0, "share_with_under_four_bonds": 0.0}, "largest_force_left_ev_angstrom": 0.128, "quench_ps": 15.0, "structure_from_learned_potential": {"lattice_angstrom": [[10.88, 0.0, 0.0], [0.0, 10.88, 0.0], [0.0, 0.0, 33.114]], "sites_fractional": [["Si", 0.983, 0.9953, 0.4142], ["Si", 0.2905, 0.2819, 0.415], ["Si", 0.9811, 0.4808, 0.4101], ["Si", 0.2736, 0.7768, 0.4114], ["Si", 0.4832, 0.9832, 0.4143], ["Si", 0.7756, 0.2732, 0.4109], ["Si", 0.4835, 0.5027, 0.409], ["Si", 0.7881, 0.7711, 0.4153], ["Si", 0.1317, 0.3727, 0.3733], ["Si", 0.3829, 0.1305, 0.3721], ["Si", 0.1259, 0.8845, 0.3725], ["Si", 0.3697, 0.6312, 0.3678], ["Si", 0.6274, 0.3825, 0.3717], ["Si", 0.8774, 0.1286, 0.3696], ["Si", 0.6304, 0.8721, 0.3753], ["Si", 0.8807, 0.6291, 0.3696], ["Si", 0.0054, 0.2512, 0.3295], ["Si", 0.2525, 0.0061, 0.3302], ["Si", 0.0069, 0.7544, 0.3294], ["Si", 0.2463, 0.5008, 0.3289], ["Si", 0.5062, 0.2533, 0.3296], ["Si", 0.7481, 0.0005, 0.3305], ["Si", 0.5046, 0.7536, 0.3299], ["Si", 0.7514, 0.5045, 0.3292], ["Si", 0.125, 0.125, 0.2875], ["Si", 0.375, 0.375, 0.2875], ["Si", 0.125, 0.625, 0.2875], ["Si", 0.375, 0.875, 0.2875], ["Si", 0.625, 0.125, 0.2875], ["Si", 0.875, 0.375, 0.2875], ["Si", 0.625, 0.625, 0.2875], ["Si", 0.875, 0.875, 0.2875], ["Si", 0.0, 0.0, 0.2464], ["Si", 0.25, 0.25, 0.2464], ["Si", 0.0, 0.5, 0.2464], ["Si", 0.25, 0.75, 0.2464], ["Si", 0.5, 0.0, 0.2464], ["Si", 0.75, 0.25, 0.2464], ["Si", 0.5, 0.5, 0.2464], ["Si", 0.75, 0.75, 0.2464], ["Si", 0.125, 0.375, 0.2053], ["Si", 0.375, 0.125, 0.2053], ["Si", 0.125, 0.875, 0.2053], ["Si", 0.375, 0.625, 0.2053], ["Si", 0.625, 0.375, 0.2053], ["Si", 0.875, 0.125, 0.2053], ["Si", 0.625, 0.875, 0.2053], ["Si", 0.875, 0.625, 0.2053], ["Si", 0.0, 0.25, 0.1643], ["Si", 0.25, 0.0, 0.1643], ["Si", 0.0, 0.75, 0.1643], ["Si", 0.25, 0.5, 0.1643], ["Si", 0.5, 0.25, 0.1643], ["Si", 0.75, 0.0, 0.1643], ["Si", 0.5, 0.75, 0.1643], ["Si", 0.75, 0.5, 0.1643], ["Si", 0.125, 0.125, 0.1232], ["Si", 0.375, 0.375, 0.1232], ["Si", 0.125, 0.625, 0.1232], ["Si", 0.375, 0.875, 0.1232], ["Si", 0.625, 0.125, 0.1232], ["Si", 0.875, 0.375, 0.1232], ["Si", 0.625, 0.625, 0.1232], ["Si", 0.875, 0.875, 0.1232], ["Si", 0.9962, 0.0054, 0.0825], ["Si", 0.2477, 0.2491, 0.0813], ["Si", 0.0041, 0.5015, 0.0798], ["Si", 0.2486, 0.7474, 0.0812], ["Si", 0.5063, 0.9958, 0.0801], ["Si", 0.7474, 0.2494, 0.0823], ["Si", 0.4969, 0.505, 0.0829], ["Si", 0.7494, 0.7501, 0.0794], ["Si", 0.1249, 0.3695, 0.0367], ["Si", 0.3789, 0.1258, 0.0419], ["Si", 0.1243, 0.8827, 0.0433], ["Si", 0.372, 0.6189, 0.0385], ["Si", 0.6276, 0.3857, 0.0442], ["Si", 0.8678, 0.1235, 0.0396], ["Si", 0.6235, 0.8676, 0.0337], ["Si", 0.8824, 0.6314, 0.0378], ["Si", 0.9621, 0.2745, 0.9987], ["Si", 0.2684, 0.9848, 0.0022], ["Si", 0.9967, 0.7773, 0.9977], ["Si", 0.2808, 0.4634, 0.9959], ["Si", 0.4931, 0.2705, 0.0052], ["Si", 0.7765, 0.9745, 0.9949], ["Si", 0.4648, 0.7625, 0.994], ["Si", 0.7622, 0.4923, 1.0], ["O", 0.3546, 0.5543, 0.6715], ["O", 0.7293, 0.6096, 0.6162], ["Zn", 0.6474, 0.335, 0.8562], ["O", 0.5877, 0.7308, 0.5394], ["Zn", 0.3923, 0.3867, 0.9108], ["O", 0.5223, 0.0097, 0.8585], ["Zr", 0.7382, 0.0999, 0.6702], ["Zn", 0.2615, 0.0217, 0.5656], ["O", 0.0833, 0.7637, 0.8285], ["O", 0.0204, 0.536, 0.7823], ["O", 0.4225, 0.7759, 0.834], ["Zn", 0.3088, 0.9671, 0.7421], ["O", 0.802, 0.2606, 0.6599], ["O", 0.0366, 0.6236, 0.5318], ["O", 0.8902, 0.8777, 0.9821], ["O", 0.3934, 0.9189, 0.5884], ["O", 0.2305, 0.4769, 0.5262], ["Zn", 0.2248, 0.6538, 0.9302], ["Zr", 0.1401, 0.2269, 0.7582], ["O", 0.7774, 0.9942, 0.5275], ["Zn", 0.8628, 0.981, 0.9117], ["O", 0.9964, 0.1165, 0.796], ["Zr", 0.7916, 0.4296, 0.6367], ["O", 0.4069, 0.0881, 0.7744], ["O", 0.7154, 0.8375, 0.7917], ["Zn", 0.8223, 0.7395, 0.7316], ["O", 0.7196, 0.1981, 0.8879], ["O", 0.7688, 0.7046, 0.4586], ["O", 0.1084, 0.5829, 0.6081], ["Zn", 0.6755, 0.9765, 0.8316], ["Zr", 0.5446, 0.2098, 0.7571], ["O", 0.9732, 0.305, 0.7466], ["Zn", 0.9419, 0.4785, 0.7314], ["O", 0.7335, 0.2445, 0.5376], ["Zr", 0.8361, 0.2161, 0.7765], ["O", 0.5667, 0.2108, 0.9683], ["O", 0.4753, 0.7057, 0.9482], ["O", 0.4173, 0.5654, 0.5916], ["O", 0.2646, 0.8191, 0.771], ["O", 0.8884, 0.7796, 0.5873], ["O", 0.4987, 0.9584, 0.9343], ["Zn", 0.897, 0.2525, 0.5538], ["Zr", 0.4477, 0.7436, 0.5748], ["Zn", 0.1478, 0.8895, 0.9266], ["Zn", 0.1188, 0.1603, 0.4903], ["O", 0.2403, 0.0937, 0.6172], ["O", 0.3728, 0.8838, 0.427], ["Zn", 0.8836, 0.2516, 0.8812], ["Zn", 0.5398, 0.5193, 0.6322], ["O", 0.506, 0.2791, 0.8188], ["Zn", 0.5257, 0.9705, 0.6201], ["O", 0.0338, 0.9974, 0.9005], ["O", 0.2401, 0.0181, 0.8451], ["Zr", 0.1062, 0.7522, 0.5755], ["Zn", 0.0395, 0.6399, 0.6617], ["O", 0.3605, 0.8818, 0.6906], ["O", 0.7287, 0.2047, 0.4513], ["O", 0.028, 0.5438, 0.4523], ["Zn", 0.0672, 0.0672, 0.8466], ["Zn", 0.2677, 0.9463, 0.6444], ["O", 0.7405, 0.0239, 0.9494], ["Zr", 0.7638, 0.7788, 0.6417], ["Zr", 0.416, 0.4498, 0.8157], ["O", 0.7001, 0.325, 0.7514], ["Zr", 0.6174, 0.5082, 0.738], ["O", 0.5167, 0.6699, 0.7326], ["O", 0.6338, 0.3828, 0.6013], ["O", 0.9631, 0.8152, 0.7616], ["Zn", 0.3904, 0.1333, 0.4895], ["Zr", 0.3849, 0.1253, 0.8368], ["O", 0.877, 0.3789, 0.4241], ["O", 0.5244, 0.0418, 0.4583], ["O", 0.9471, 0.1317, 0.5939], ["O", 0.8344, 0.939, 0.8561], ["O", 0.3912, 0.3633, 0.9827], ["Zn", 0.2743, 0.5075, 0.622], ["O", 0.5663, 0.5488, 0.8022], ["Zr", 0.8913, 0.9689, 0.5734], ["Zn", 0.2487, 0.8372, 0.8361], ["O", 0.0575, 0.2378, 0.8759], ["O", 0.2129, 0.0321, 0.9591], ["Zn", 0.6833, 0.4178, 0.5439], ["Zn", 0.756, 0.6744, 0.561], ["Zn", 0.5217, 0.7963, 0.6917], ["Zn", 0.1037, 0.3759, 0.6683], ["Zn", 0.2548, 0.8618, 0.4951], ["O", 0.2975, 0.5596, 0.7788], ["O", 0.5379, 0.4547, 0.8818], ["O", 0.8835, 0.8854, 0.4246], ["Zn", 0.4211, 0.7202, 0.7787], ["O", 0.2476, 0.2692, 0.8072], ["O", 0.3859, 0.3955, 0.4251], ["O", 0.0322, 0.0588, 0.4543], ["O", 0.8968, 0.7269, 0.6772], ["O", 0.162, 0.3575, 0.6129], ["O", 0.0806, 0.7442, 0.9578], ["O", 0.2558, 0.029, 0.5092], ["Zn", 0.9001, 0.6124, 0.4869], ["O", 0.6957, 0.8476, 0.6993], ["O", 0.512, 0.1516, 0.532], ["O", 0.7035, 0.5435, 0.96], ["O", 0.5986, 0.1182, 0.6277], ["O", 0.4136, 0.2088, 0.8942], ["O", 0.8227, 0.6465, 0.8381], ["O", 0.2246, 0.7335, 0.457], ["O", 0.1398, 0.6506, 0.7111], ["Zn", 0.3187, 0.4756, 0.7227], ["Zn", 0.6435, 0.692, 0.8274], ["O", 0.1554, 0.0613, 0.7328], ["Zn", 0.1682, 0.5916, 0.4864], ["O", 0.9042, 0.4115, 0.5865], ["O", 0.2717, 0.7912, 0.8999], ["O", 0.8214, 0.3381, 0.8277], ["Zn", 0.6057, 0.5867, 0.9166], ["O", 0.5283, 0.6012, 0.4409], ["O", 0.7908, 0.5704, 0.7506], ["O", 0.5476, 0.4541, 0.5105], ["Zn", 0.5846, 0.221, 0.5813], ["Zr", 0.6675, 0.1136, 0.4992], ["Zr", 0.4662, 0.8272, 0.8937], ["O", 0.2733, 0.7529, 0.5443], ["O", 0.8454, 0.0677, 0.7267], ["O", 0.7957, 0.9629, 0.6293], ["Zn", 0.9972, 0.9848, 0.7456], ["O", 0.4616, 0.3856, 0.7486], ["O", 0.1809, 0.7935, 0.632], ["O", 0.6825, 0.1086, 0.7904], ["O", 0.776, 0.5512, 0.5214], ["O", 0.2635, 0.2261, 0.46], ["O", 0.6197, 0.7347, 0.8836], ["O", 0.5985, 0.0969, 0.712], ["O", 0.0691, 0.9263, 0.5591], ["O", 0.9856, 0.2246, 0.954], ["Zn", 0.6995, 0.9621, 0.7469], ["Zn", 0.1121, 0.144, 0.9281], ["O", 0.2024, 0.339, 0.7138], ["O", 0.3528, 0.8638, 0.9924], ["O", 0.25, 0.4974, 0.9486], ["Zn", 0.3944, 0.4659, 0.5254], ["Zn", 0.1696, 0.3483, 0.8553], ["Zr", 0.0732, 0.4496, 0.5618], ["Zn", 0.8642, 0.5031, 0.809], ["Zr", 0.9011, 0.7999, 0.8222], ["Zn", 0.2781, 0.7181, 0.6799], ["O", 0.2954, 0.4589, 0.8637], ["O", 0.8636, 0.3845, 0.9915], ["O", 0.9553, 0.4709, 0.6731], ["O", 0.5592, 0.7927, 0.6303], ["Zn", 0.6237, 0.6123, 0.4882], ["O", 0.0625, 0.276, 0.5325], ["Zr", 0.5712, 0.1139, 0.9183], ["Zn", 0.1061, 0.1894, 0.6038], ["Zr", 0.1367, 0.6753, 0.7712], ["O", 0.6458, 0.4864, 0.6787]]}, "structure_after_r2scan": {"lattice_angstrom": [[10.88, 0.0, 0.0], [0.0, 10.88, 0.0], [0.0, 0.0, 33.114]], "sites_fractional": [["Si", 0.9823, 0.9907, 0.4135], ["Si", 0.2917, 0.2767, 0.4153], ["Si", 0.9784, 0.4758, 0.4086], ["Si", 0.2715, 0.7736, 0.41], ["Si", 0.4837, 0.9769, 0.4129], ["Si", 0.7737, 0.2686, 0.4097], ["Si", 0.4806, 0.5035, 0.4082], ["Si", 0.7876, 0.7674, 0.4147], ["Si", 0.1319, 0.3684, 0.3737], ["Si", 0.3847, 0.1282, 0.3722], ["Si", 0.1245, 0.882, 0.3721], ["Si", 0.3675, 0.6286, 0.3668], ["Si", 0.6257, 0.3808, 0.3724], ["Si", 0.8767, 0.1252, 0.3694], ["Si", 0.6309, 0.8678, 0.3747], ["Si", 0.8799, 0.6265, 0.3691], ["Si", 0.0042, 0.249, 0.3293], ["Si", 0.2518, 0.0049, 0.3301], ["Si", 0.0056, 0.7528, 0.3289], ["Si", 0.2445, 0.4979, 0.3285], ["Si", 0.5056, 0.2532, 0.3294], ["Si", 0.7475, 0.9985, 0.33], ["Si", 0.5034, 0.7519, 0.3292], ["Si", 0.7496, 0.5025, 0.329], ["Si", 0.125, 0.125, 0.2875], ["Si", 0.375, 0.375, 0.2875], ["Si", 0.125, 0.625, 0.2875], ["Si", 0.375, 0.875, 0.2875], ["Si", 0.625, 0.125, 0.2875], ["Si", 0.875, 0.375, 0.2875], ["Si", 0.625, 0.625, 0.2875], ["Si", 0.875, 0.875, 0.2875], ["Si", 0.0, 0.0, 0.2464], ["Si", 0.25, 0.25, 0.2464], ["Si", 0.0, 0.5, 0.2464], ["Si", 0.25, 0.75, 0.2464], ["Si", 0.5, 0.0, 0.2464], ["Si", 0.75, 0.25, 0.2464], ["Si", 0.5, 0.5, 0.2464], ["Si", 0.75, 0.75, 0.2464], ["Si", 0.125, 0.375, 0.2053], ["Si", 0.375, 0.125, 0.2053], ["Si", 0.125, 0.875, 0.2053], ["Si", 0.375, 0.625, 0.2053], ["Si", 0.625, 0.375, 0.2053], ["Si", 0.875, 0.125, 0.2053], ["Si", 0.625, 0.875, 0.2053], ["Si", 0.875, 0.625, 0.2053], ["Si", 0.0, 0.25, 0.1643], ["Si", 0.25, 0.0, 0.1643], ["Si", 0.0, 0.75, 0.1643], ["Si", 0.25, 0.5, 0.1643], ["Si", 0.5, 0.25, 0.1643], ["Si", 0.75, 0.0, 0.1643], ["Si", 0.5, 0.75, 0.1643], ["Si", 0.75, 0.5, 0.1643], ["Si", 0.125, 0.125, 0.1232], ["Si", 0.375, 0.375, 0.1232], ["Si", 0.125, 0.625, 0.1232], ["Si", 0.375, 0.875, 0.1232], ["Si", 0.625, 0.125, 0.1232], ["Si", 0.875, 0.375, 0.1232], ["Si", 0.625, 0.625, 0.1232], ["Si", 0.875, 0.875, 0.1232], ["Si", 0.9965, 0.0046, 0.0828], ["Si", 0.2484, 0.247, 0.0816], ["Si", 0.004, 0.5002, 0.08], ["Si", 0.2484, 0.7467, 0.0813], ["Si", 0.5062, 0.9957, 0.0801], ["Si", 0.7455, 0.2497, 0.0822], ["Si", 0.4973, 0.5032, 0.0826], ["Si", 0.7501, 0.7488, 0.0795], ["Si", 0.1229, 0.3645, 0.0375], ["Si", 0.3792, 0.1256, 0.0413], ["Si", 0.1233, 0.8817, 0.0431], ["Si", 0.3688, 0.6149, 0.0386], ["Si", 0.6246, 0.3831, 0.0426], ["Si", 0.8651, 0.1204, 0.0404], ["Si", 0.6208, 0.8639, 0.034], ["Si", 0.8821, 0.6286, 0.0378], ["Si", 0.9584, 0.2705, 0.0002], ["Si", 0.2702, 0.9815, 0.0029], ["Si", 0.9948, 0.7763, 0.9982], ["Si", 0.2724, 0.4621, 0.9965], ["Si", 0.488, 0.271, 0.0029], ["Si", 0.7731, 0.9717, 0.9966], ["Si", 0.4626, 0.7565, 0.9944], ["Si", 0.7628, 0.4893, 0.0002], ["O", 0.3332, 0.5338, 0.6759], ["O", 0.735, 0.594, 0.6152], ["Zn", 0.6584, 0.32, 0.8559], ["O", 0.589, 0.7197, 0.5401], ["Zn", 0.4061, 0.3614, 0.912], ["O", 0.5239, 0.9937, 0.859], ["Zr", 0.7436, 0.0872, 0.6707], ["Zn", 0.2548, 0.9974, 0.5668], ["O", 0.0827, 0.7447, 0.8298], ["O", 0.0223, 0.5138, 0.7821], ["O", 0.4208, 0.7572, 0.8348], ["Zn", 0.3079, 0.9465, 0.7429], ["O", 0.8054, 0.2491, 0.6598], ["O", 0.0369, 0.6083, 0.5318], ["O", 0.8864, 0.875, 0.9814], ["O", 0.3883, 0.8994, 0.5921], ["O", 0.2286, 0.4566, 0.5178], ["Zn", 0.2186, 0.6526, 0.932], ["Zr", 0.1379, 0.2048, 0.7597], ["O", 0.7826, 0.9832, 0.5287], ["Zn", 0.8639, 0.952, 0.9159], ["O", 0.9924, 0.0967, 0.797], ["Zr", 0.8052, 0.4144, 0.635], ["O", 0.4069, 0.0687, 0.7742], ["O", 0.7157, 0.8209, 0.7927], ["Zn", 0.8263, 0.7169, 0.7319], ["O", 0.7257, 0.1877, 0.8895], ["O", 0.7644, 0.6986, 0.4578], ["O", 0.1189, 0.5652, 0.6059], ["Zn", 0.6775, 0.9588, 0.8323], ["Zr", 0.5452, 0.19, 0.7567], ["O", 0.972, 0.284, 0.747], ["Zn", 0.9467, 0.4569, 0.7303], ["O", 0.7394, 0.2339, 0.5345], ["Zr", 0.835, 0.2025, 0.7791], ["O", 0.5575, 0.212, 0.9646], ["O", 0.4727, 0.6963, 0.9488], ["O", 0.4252, 0.5611, 0.5982], ["O", 0.2663, 0.7982, 0.7718], ["O", 0.8905, 0.7652, 0.5867], ["O", 0.5087, 0.9428, 0.9349], ["Zn", 0.8998, 0.2415, 0.5531], ["Zr", 0.4445, 0.727, 0.5739], ["Zn", 0.1519, 0.8878, 0.9273], ["Zn", 0.1259, 0.1472, 0.4903], ["O", 0.2321, 0.0734, 0.618], ["O", 0.3721, 0.8791, 0.4258], ["Zn", 0.8877, 0.2289, 0.9034], ["Zn", 0.5624, 0.5064, 0.6281], ["O", 0.509, 0.2594, 0.8189], ["Zn", 0.5256, 0.9561, 0.6205], ["O", 0.0305, 0.9918, 0.9027], ["O", 0.2358, 0.003, 0.8445], ["Zr", 0.1003, 0.7348, 0.5756], ["Zn", 0.0471, 0.6272, 0.6613], ["O", 0.3586, 0.8606, 0.6907], ["O", 0.7293, 0.1962, 0.45], ["O", 0.0231, 0.5393, 0.4512], ["Zn", 0.0632, 0.0602, 0.8489], ["Zn", 0.2611, 0.9251, 0.645], ["O", 0.7406, 0.0224, 0.9507], ["Zr", 0.7659, 0.7634, 0.6425], ["Zr", 0.4212, 0.4303, 0.818], ["O", 0.6985, 0.3032, 0.7491], ["Zr", 0.6179, 0.4869, 0.7365], ["O", 0.5129, 0.6484, 0.7323], ["O", 0.6475, 0.3669, 0.5987], ["O", 0.9604, 0.7965, 0.7631], ["Zn", 0.3963, 0.1128, 0.4902], ["Zr", 0.3832, 0.1073, 0.8368], ["O", 0.8745, 0.3747, 0.4236], ["O", 0.5279, 0.0303, 0.4574], ["O", 0.9445, 0.1217, 0.5944], ["O", 0.8306, 0.9147, 0.8602], ["O", 0.3851, 0.365, 0.9792], ["Zn", 0.2824, 0.4907, 0.6231], ["O", 0.5677, 0.5318, 0.8018], ["Zr", 0.8947, 0.9573, 0.5746], ["Zn", 0.2478, 0.8217, 0.8369], ["O", 0.0558, 0.2282, 0.8789], ["O", 0.219, 0.0305, 0.9591], ["Zn", 0.6735, 0.4013, 0.5391], ["Zn", 0.7574, 0.661, 0.5602], ["Zn", 0.5222, 0.7751, 0.6914], ["Zn", 0.1164, 0.3559, 0.6673], ["Zn", 0.253, 0.8504, 0.4948], ["O", 0.2979, 0.538, 0.7814], ["O", 0.5443, 0.437, 0.8809], ["O", 0.8811, 0.8827, 0.4253], ["Zn", 0.4219, 0.6984, 0.7797], ["O", 0.2463, 0.2499, 0.8086], ["O", 0.3822, 0.3967, 0.4285], ["O", 0.0355, 0.0531, 0.4536], ["O", 0.8963, 0.7021, 0.677], ["O", 0.1742, 0.342, 0.6115], ["O", 0.0744, 0.7464, 0.9571], ["O", 0.259, 0.0159, 0.5101], ["Zn", 0.892, 0.5982, 0.4848], ["O", 0.6969, 0.8218, 0.7008], ["O", 0.5211, 0.136, 0.5314], ["O", 0.7061, 0.5426, 0.9598], ["O", 0.6068, 0.1006, 0.6263], ["O", 0.4117, 0.188, 0.8935], ["O", 0.8239, 0.6289, 0.8379], ["O", 0.2221, 0.728, 0.4556], ["O", 0.1317, 0.6411, 0.7138], ["Zn", 0.3154, 0.451, 0.7263], ["Zn", 0.6445, 0.6736, 0.8273], ["O", 0.1537, 0.0397, 0.7341], ["Zn", 0.1636, 0.5856, 0.4844], ["O", 0.9167, 0.3986, 0.585], ["O", 0.2717, 0.7847, 0.9003], ["O", 0.8141, 0.3268, 0.8244], ["Zn", 0.6057, 0.572, 0.9165], ["O", 0.5176, 0.6014, 0.4417], ["O", 0.7924, 0.5471, 0.7495], ["O", 0.5366, 0.4443, 0.5082], ["Zn", 0.5957, 0.205, 0.5803], ["Zr", 0.6746, 0.0989, 0.4974], ["Zr", 0.4678, 0.8126, 0.8945], ["O", 0.2705, 0.7405, 0.5442], ["O", 0.8461, 0.0456, 0.725], ["O", 0.8047, 0.9464, 0.6315], ["Zn", 0.9948, 0.965, 0.7458], ["O", 0.4631, 0.3654, 0.7486], ["O", 0.1663, 0.7745, 0.6341], ["O", 0.6842, 0.0876, 0.7897], ["O", 0.7696, 0.5389, 0.52], ["O", 0.274, 0.2224, 0.462], ["O", 0.6188, 0.7178, 0.8831], ["O", 0.5994, 0.0782, 0.7109], ["O", 0.0728, 0.9136, 0.5603], ["O", 0.9808, 0.2159, 0.9546], ["Zn", 0.702, 0.9424, 0.7466], ["Zn", 0.1167, 0.1386, 0.9296], ["O", 0.2018, 0.3129, 0.7149], ["O", 0.3519, 0.8596, 0.9915], ["O", 0.2189, 0.4993, 0.9526], ["Zn", 0.3791, 0.4107, 0.4953], ["Zn", 0.171, 0.3334, 0.857], ["Zr", 0.088, 0.4346, 0.5598], ["Zn", 0.864, 0.4877, 0.8075], ["Zr", 0.9003, 0.7837, 0.8239], ["Zn", 0.2751, 0.7002, 0.684], ["O", 0.3042, 0.4353, 0.8665], ["O", 0.8616, 0.3796, 0.9894], ["O", 0.9678, 0.4526, 0.6718], ["O", 0.566, 0.7809, 0.6306], ["Zn", 0.617, 0.6053, 0.4882], ["O", 0.0731, 0.2519, 0.5356], ["Zr", 0.5743, 0.0996, 0.9181], ["Zn", 0.1092, 0.1771, 0.5995], ["Zr", 0.1365, 0.6557, 0.7734], ["O", 0.6519, 0.4711, 0.6775]]}, "definitions": "The barrier for holes is the channel's valence edge less the insulator's, and that for electrons is the insulator's conduction edge less the channel's. By our own rule, the glass's valence edge passes over one filled level for every 20 anions, which in oxides usually puts it 0.2 to 0.7 eV under the highest, and with nitrogen can put it further. Its conduction edge passes over up to as many empty levels that are spread over fewer than ten atoms.", "run_times": ["r²SCAN and HSE06 on the channel's crystal in our DFT code (8 atoms): 26 s on 16 vCPUs (Intel Xeon).", "melt, quench and vibrations of the glass with PET-MAD, 6 runs (122 atoms): 2,888 to 3,012 s each on 4 vCPUs (AMD EPYC).", "r²SCAN relaxation of the glass in our DFT code, 6 runs (122 atoms): 126 to 508 s each on 16 vCPUs (AMD EPYC).", "levels of the glass in our DFT code, once with HSE06 and twice with dielectric-dependent PBE0, 6 runs (122 atoms): 383 to 909 s each on 16 vCPUs (AMD EPYC, Intel Xeon).", "melt and quench of the insulator on the channel with PET-MAD, 10 runs (242 atoms): 646 to 1,428 s each on 16 vCPUs (AMD EPYC, Intel Xeon).", "r²SCAN relaxation of the stack in our DFT code, 10 runs (242 atoms): 159 to 606 s each on 16 vCPUs (AMD EPYC, Intel Xeon)."]}